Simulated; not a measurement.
{"formula": "La8IrGe2", "space_group": "C2/m", "property": "magnetic ground state among collinear orders", "method": {"name": "r²SCAN", "program": "dft", "known_error": "On metals with no moment on V to Ni or in an f shell in our tests, it told rightly whether a magnet has a net moment or is an antiferromagnet in 4 of 7, gave moments to 7 of 18 that have no magnetic order, and made weak magnets' moments several times too large. Its competing phases and elements may have used any of our builds. Put on one zero, their energies agreed within 0.13 meV per atom in nine of ten, but about one magnetic run in fifty ended in another state."}, "notes": ["The moments are spins alone, and a site's is that within a sphere whose radius is about 0.4 of its atom's shortest bond.", "A label such as La1 counts that element's sites, in the structure's order.", "The values with spin–orbit coupling rest on a further run, with no atom moved and the spins started along c. All the others leave it out."], "caution": "Some of these results are doubtful; see the notes after them.", "structure": {"cell": {"a": 18.943, "b": 4.369, "c": 8.804, "beta": 96.18}, "sites": [["La", "4i", 0.0963, 0, 0.5334], ["La", "4i", 0.1578, 0, -0.0014], ["La", "4i", 0.2839, 0, 0.6463], ["La", "4i", 0.5026, 0, 0.208], ["Ir", "2a", 0, 0, 0], ["Ge", "4i", 0.3211, 0, 0.2581]], "relaxed_in": "r²SCAN", "starting_structure": "a calculated one from the Alexandria database"}, "values": {"magnetic_order": "antiferromagnetic", "kind_of_order_is_decided_in_this_method": false, "net_moment_μB_per_formula_unit": 0.0, "site_moments_μB": {"La1": [0.16, -0.16], "La2": [0.1, -0.1], "La3": [0.18, -0.18], "La4": [0.1, -0.1]}, "with_spin_orbit": {"sizes_of_spin_moments_μB": {"La": 0.14}}, "without_it_on_the_same_k_points": {"sizes_of_spin_moments_μB": {"La": 0.13}}, "list_of_orders": [{"order": "the ground state's order (spins opposed in all of the La3–La3 pairs at 3.51 Å, all of the La1–La3 pairs at 3.59 Å and none at 3.63 Å)", "energy_meV_per_magnetic_atom": -3.3}, {"order": "parallel spins on La2 and La3 with La1 and La4 opposed (0.2 μB on only half of the La)", "energy_meV_per_magnetic_atom": -0.1}, {"order": "parallel spins", "energy_meV_per_magnetic_atom": 0}]}, "ground_state": {"method": "r²SCAN", "program": "dft", "energy_above_hull_meV_per_atom": 83}, "notes_on_the_results": {"notes": ["By their coarse meshes of k-points, the list's energies can be several meV off.", "The magnetic order is undecided, since the lowest states are too close to rank with confidence. One of them has a net moment of 3.4 μB per formula unit, and the values are for another. Spins are opposed in all of the La3–La3 pairs at 3.51 Å and in all of the La1–La3 pairs at 3.59 Å. DFT often gives a metal weak moments that the real one lacks, so this one's may not be real.", "This is the lowest state found from 39 collinear starts. The list's distances and energies, per La, are from rougher runs with fewer k-points, on one structure close to the final one. With the two compared states relaxed and with the full k-points, this state lies 0.5 meV per La below parallel spins. The list leaves out further states, from +6.4 up."]}}